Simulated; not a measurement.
{"formula": "ZrCo2GaAl4", "space_group": "I4/mmm", "property": "Bader charges", "method": {"name": "r²SCAN, with Bader's analysis of the density", "program": "our DFT code", "known_error": "In our tests on over 100 crystals, our DFT code's and VASP's mean charges of an element differed by 0.01 e in the median, and by about 0.3 e at most, in perchlorates, where our DFT code's match a calculation with all the electrons."}, "notes": ["A Bader charge is not an oxidation state: in a salt it's usually smaller, and in an alloy it also counts how the atoms share the space.", "Our own script averages the atoms' charges, and gives any maximum of the density on a bond between two like atoms of a non-metal or metalloid to those atoms.", "Electrons between the atoms, as in an electride, count as an atom's unless the density has a maximum there.", "The remaining notes are on the crystal's structure and ground state.", "r²SCAN puts the magnetic metals Cr, Fe and Co too low in energy beside many of their compounds, so one that has been made can seem unstable, most of all where that element is among its competing phases."], "caution": "The crystal's structure or ground state is in some doubt; see the notes after the results.", "values": {"mean_charges_e": {"Zr": 1.1, "Co": -2.71, "Ga": -0.99, "Al": 1.32}, "mean_basin_volumes_Å3": {"Zr": 15.6, "Co": 21.2, "Ga": 20.3, "Al": 9.0}}, "structure": {"cell": {"a": 3.942, "c": 14.732}, "sites": [["Zr", "2a", 0, 0, 0], ["Co", "4e", 0, 0, 0.2407], ["Ga", "2b", 0, 0, 0.5], ["Al", "8g", 0, 0.5, 0.1515]], "relaxed_in": "r²SCAN", "starting_structure": "a calculated one, made by putting other elements into a structure from the Materials Project or the Crystallography Open Database and relaxing it with the learned potential PET-OMat"}, "ground_state": {"method": "r²SCAN", "program": "our DFT code", "energy_above_hull_meV_per_atom": 8, "magnetic_order": "ferromagnetic", "kind_of_order_is_decided_in_this_method": false}, "notes_on_the_results": {"notes": ["The remaining notes are on the crystal's structure and ground state.", "The magnetic order is undecided, since the lowest states are too close to rank with confidence. DFT often gives a metal weak moments that the real one lacks, so this one's may not be real."]}, "run_times": {"this_property": ["Our DFT code, r²SCAN single point with Bader charges (8 atoms, 784 k-points, spin-polarised): 73 s on 4 vCPUs (AMD EPYC)."]}}